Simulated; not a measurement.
{"formula": "Y2Ti2O7", "space_group": "Fd-3m", "property": "relaxed structure and ground state", "method": {"name": "BEEF-vdW", "program": "VASP 6.6.1", "in_general": "The crystal is relaxed with density functional theory in VASP, a plane-wave PAW code, using BEEF-vdW, a nonlocal van der Waals functional that was trained on molecules, solids and surfaces, with spin. DFT starts from a learned potential's guess (PET-MAD or PET-OMat) where that lies near the starting structure, and from the starting structure too where the guess goes far. A few collinear magnetic orders are tried wherever a moment survives, and the relaxation keeps the starting symmetry unless such an order lowers it. All this is at 0 K, for perfectly ordered crystals, without zero-point energy, spin–orbit coupling or a Hubbard U. VASP gives the energies, forces and stresses, and our own optimiser moves the atoms and the cell, with the stress corrected for the finite cutoff."}, "values": {"volume_Å3_per_atom": 12.02, "density_g_per_cm3": 4.84, "formation_energy_eV_per_atom": -3.362, "band_gap_eV": 2.79, "least_direct_gap_eV": 2.82, "magnetic_order": "none"}, "structure": {"origin_choice": 2, "cell": {"a": 10.189}, "sites": [["Y", "16c", 0, 0, 0], ["Ti", "16d", 0.5, 0.5, 0.5], ["O", "8a", 0.125, 0.125, 0.125], ["O", "48f", 0.4205, 0.125, 0.125]], "relaxed_in": "BEEF-vdW", "starting_structure": "a measured one from the Crystallography Open Database", "before_relaxation": {"space_group": "Fd-3m", "origin_choice": 2, "cell": {"a": 10.099}, "sites": [["Y", "16c", 0, 0, 0], ["Ti", "16d", 0.5, 0.5, 0.5], ["O", "8a", 0.125, 0.125, 0.125], ["O", "48f", 0.4247, 0.125, 0.125]]}}, "measured": ["Measured at 293 K: a = 10.099 Å (Chtoun et al., European Journal of Solid State and Inorganic Chemistry 34, 553, 1997; COD 4030878). The relaxed volume is 2.7% larger. In the measured cell, the relaxed fractional coordinates put every atom within 0.05 Å of its measured place."], "notes_on_the_results": {"notes": ["Relaxed Y₂Ti₂O₇: space group Fd-3m, 22 atoms in the primitive cell, 12.02 Å³ per atom, 4.84 g/cm³", "Neighbours: Y has 8 O (2 at 2.21 and 6 at 2.50 Å, the nearest two 180° apart). Ti has 6 O at 1.97 Å [TiO₆ octahedron, angles 84 to 96°]. O1 has 4 Y at 2.21 Å. O2 has 2 Ti at 1.97 Å (132° apart) and 2 Y at 2.50 Å. The shortest Y–Y distance is 3.60 Å, Y–Ti 3.60 Å and Ti–Ti 3.60 Å.", "Formation energy: −3.362 eV per atom, from hcp Y (space group P6_3/mmc), hcp Ti (space group P6_3/mmc) and O₂ molecules.", "Magnetism: no moments survive from a start with parallel spins.", "Band gap (BEEF-vdW): 2.79 eV, indirect, from X to Γ. The least direct gap is 2.82 eV, at Γ."]}, "run_times": {"this_calculation": ["VASP, BEEF-vdW single point, 2 runs (22 atoms): 52 s (16 k-points, spin-polarised, light settings) and 84 s (4×4×4 k-mesh) on 32 vCPUs (Intel Xeon).", "The learned potential PET-OMat, finite-difference Hessian to precondition DFT's relaxation (22 atoms): 9 s on 4 vCPUs (AMD EPYC).", "VASP, BEEF-vdW relaxation (22 atoms, 16 k-points, 3 steps): 2.6 min on 32 vCPUs (Intel Xeon).", "VASP, BEEF-vdW single point with band energies (22 atoms, 4×4×4 k-mesh, bands at 25 k-points): 2.3 min on 32 vCPUs (Intel Xeon).", "Together these used 3.8 vCPU-hours."]}}